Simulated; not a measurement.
{"formula": "Ca2Pd7In12", "space_group": "P-6", "property": "relaxed structure and formation energy", "method": {"name": "r²SCAN", "program": "dft", "known_error": "On alloys and other crystals with few anions or none in our tests, it missed measured formation enthalpies by 0.05 eV per atom and volumes by 1.5% on average. Its competing phases and elements may have used any of our builds. Put on one zero, their energies agreed within 0.13 meV per atom in nine of ten, but about one magnetic run in fifty ended in another state."}, "notes": ["A learned potential took the relaxation's first steps, and DFT finished it. No distortion of lower symmetry was looked for, except any that an order of spins or orbitals brings, so the crystal may be unstable against one.", "The hull is built from a list of measured and predicted phases of these elements, in the same method. Most of those were relaxed by a learned potential and then loosely by DFT, which in a few left the potential's cell as it was.", "In our tests the cohesive energies of 22 transition metals missed by 0.4 eV per atom on average, and a compound carries its elements' errors in proportion.", "The states at the Fermi level are averaged over about 0.1 eV.", "A label such as Ca1 counts that element's sites, in the structure's order.", "The formation energy is relative to fcc Ca, fcc Pd (ferromagnetic in r²SCAN, unlike the real metal; the moments lower that metal by about 10 meV per Pd atom) and tetragonal In.", "Our list of phases has no other structure of this formula, so none was compared."], "values": {"formation_energy_eV_per_atom": -0.545, "energy_above_hull_meV_per_atom": 63, "cohesive_energy_eV_per_atom": 3.48, "band_gap_eV": 0.0, "states_at_fermi_level_per_eV_per_atom": 0.34, "unenhanced_sommerfeld_coefficient_mJ_per_K2_per_mol_of_atoms": 0.81, "density_g_per_cm3": 8.22, "volume_Å3_per_atom": 21.18, "magnetic_order": "none", "dimensions_of_bonding": 3, "is_polar": false, "nearest_neighbours_Å": {"Pd–In": 2.66, "Ca–In": 3.37, "Ca–Pd": 3.38}, "neighbours": {"Ca1": "6 Pd at 3.38 Å and 12 In (3 at 3.47, 6 at 3.64 and 3 at 3.79 Å)", "Ca2": "9 In (6 at 3.37 and 3 at 3.81 Å) and 6 Pd at 3.66 Å", "Pd1": "9 In (3 at 2.76 and 6 at 2.96 Å)", "Pd2": "7 In at 2.73 to 2.90 Å, 1 Pd at 3.43 Å and 2 Ca at 3.66 Å [1 more In at 3.53 Å]", "Pd3": "7 In at 2.66 to 2.84 Å and 2 Ca at 3.38 Å", "In1": "4 Pd (1 at 2.73, 1 at 2.78 and 2 at 2.84 Å), 3 In (2 at 3.06 and 1 at 3.08 Å) and 3 Ca (2 at 3.37 and 1 at 3.79 Å) [2 more In at 3.74 Å]", "In2": "4 Pd (2 at 2.73, 1 at 2.75 and 1 at 2.76 Å), 5 In (2 at 3.01, 1 at 3.08 and 2 at 3.10 Å) and 1 Ca at 3.47 Å", "In3": "4 Pd (1 at 2.66, 1 at 2.83 and 2 at 2.90 Å), 5 In (2 at 3.01, 2 at 3.06 and 1 at 3.07 Å) and 3 Ca (2 at 3.64 and 1 at 3.81 Å)", "In4": "5 Pd (2 at 2.75, 1 at 2.81 and 2 at 2.96 Å) and 5 In (1 at 3.07, 2 at 3.10 and 2 at 3.41 Å)"}, "lowest_mixture_of_other_formulas": [{"formula": "Pd2In3", "space_group": "P-3m1", "share_of_atoms": 0.635, "formation_energy_eV_per_atom": -0.556, "structure_is_from": "the Materials Project"}, {"formula": "CaPdIn2", "space_group": "Cmcm", "share_of_atoms": 0.318, "formation_energy_eV_per_atom": -0.715, "structure_is_from": "the Materials Project"}, {"formula": "CaIn2", "space_group": "P6_3/mmc", "share_of_atoms": 0.048, "formation_energy_eV_per_atom": -0.594, "structure_is_from": "the Materials Project"}], "energy_above_that_mixture_meV_per_atom": 63}, "structure": {"cell": {"a": 10.794, "c": 4.408}, "sites": [["Ca", "1a", 0, 0, 0], ["Ca", "1d", "1/3", "2/3", 0.5], ["Pd", "1e", "2/3", "1/3", 0], ["Pd", "3j", 0.0276, 0.4563, 0], ["Pd", "3k", 0.2433, 0.2302, 0.5], ["In", "3j", 0.148, 0.747, 0], ["In", "3j", 0.3715, 0.194, 0], ["In", "3k", 0.0257, 0.2809, 0.5], ["In", "3k", 0.541, 0.417, 0.5]], "relaxed_in": "r²SCAN", "before_relaxation": {"source": "a calculated one from the Alexandria database", "space_group": "P-6", "cell": {"a": 10.958, "c": 4.395}, "sites": [["Ca", "1a", 0, 0, 0], ["Ca", "1d", "1/3", "2/3", 0.5], ["Pd", "1e", "2/3", "1/3", 0], ["Pd", "3j", 0.0332, 0.4556, 0], ["Pd", "3k", 0.2418, 0.2261, 0.5], ["In", "3j", 0.1435, 0.7417, 0], ["In", "3j", 0.3724, 0.1913, 0], ["In", "3k", 0.0288, 0.2813, 0.5], ["In", "3k", 0.5399, 0.4177, 0.5]]}}, "notes_on_the_results": {"notes": ["No lower state came from starting with parallel spins."]}, "run_times": {"relaxation_and_ground_state": ["The learned potential PET-MAD, first guess at the structure, which DFT may not use (21 atoms): 21 s on 4 vCPUs (AMD EPYC).", "r²SCAN single point, 2 runs (21 atoms): 51 s (45 k-points, spin-polarised) and 70 s (128 k-points, light settings) on 4 vCPUs (Intel Xeon).", "r²SCAN single point, 3 runs (21 atoms): from 14 s (275 k-points) to 36 s (128 k-points, spin-polarised, light settings) on 16 vCPUs, summing to 75 s.", "r²SCAN relaxation (21 atoms, 144 k-points, 5 steps): 55 s on 16 vCPUs (Intel Xeon).", "r²SCAN single point with band energies (21 atoms, 144 k-points, bands at 78 k-points): 58 s on 16 vCPUs (Intel Xeon).", "Together these used 60 vCPU-minutes."]}}